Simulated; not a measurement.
{"formula": "YAgAu", "space_group": "P4/nmm", "property": "plasma frequency and Fermi velocity", "method": {"name": "r²SCAN", "program": "The DFT code and BoltzTraP2 26.3.1", "known_error": "In our tests on 28 metals, its plasma frequencies missed the measured ones by 13% in the median and were mostly too high, most of all in the magnets Fe and FeSn, at 1.7 and 2.6 times the measured."}, "notes": ["BoltzTraP2 interpolated the bands from 165 irreducible k-points. The sums over the Fermi surface are at 300 K, without spin–orbit coupling. The plasma frequency is Drude's, unscreened. All electrons are taken to have one mean free path λ, which isn't calculated. Correlations that make electrons heavier are left out."], "caution": "The crystal's structure or ground state is in some doubt; see the notes after the results.", "values": {"plasma_frequency_eV": 4.3, "rms_fermi_velocity_1e5_m_per_s": 6.69, "resistivity_times_mean_free_path_1e-16_ohm_m2": 18.8, "lowest_plasma_frequency_eV": 3.83, "highest_plasma_frequency_eV": 4.51, "resistivity_times_mean_free_path_along_best_axis_1e-16_ohm_m2": 16.9, "resistivity_times_mean_free_path_along_worst_axis_1e-16_ohm_m2": 24.2}, "structure": {"origin_choice": 2, "cell": {"a": 3.739, "c": 9.083}, "sites": [["Y", "2c", 0.25, 0.25, 0.2399], ["Ag", "2c", 0.25, 0.25, 0.5742], ["Au", "2c", 0.25, 0.25, 0.908]], "relaxed_in": "r²SCAN", "starting_structure": "a calculated one from the Open Quantum Materials Database"}, "ground_state": {"method": "r²SCAN", "program": "dft", "energy_above_hull_meV_per_atom": 6, "magnetic_order": "none"}, "notes_on_the_results": {"notes": ["The plasma frequency is 4.51 eV in the ab plane and 3.83 along c, with a root mean square of 4.30. On their own k-mesh, these sums have 0.33 states per eV and atom at the Fermi level.", "The resistivity times λ is 16.9 × 10⁻¹⁶ Ω m² in the ab plane and 24.2 along c, with a harmonic mean of 18.8.", "The remaining notes are on the crystal's structure and ground state.", "The crystal lies 6 meV per atom above another structure of this formula, one from OQMD in space group Cmcm."]}, "run_times": {"this_property": ["r²SCAN single point with band energies, 2 runs (6 atoms, 384 k-points): 11 s (bands at 72 k-points) and 14 s (bands at 165 k-points) on 4 vCPUs (Intel Xeon).", "r²SCAN single point with band energies (6 atoms, 384 k-points, bands at 320 k-points): 5 s on 16 vCPUs (AMD EPYC).", "BoltzTraP2, band interpolation and Boltzmann transport, 2 runs (6 atoms, 3 bands): 10 s (72 irreducible k-points) and 10 s (165 irreducible k-points) on 4 vCPUs (AMD EPYC).", "Together these used 4.3 vCPU-minutes."]}}